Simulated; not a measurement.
{"formula": "Sc2Se3", "space_group": "R-3m", "property": "one free layer's structure and bands, and the energy to peel it off the crystal", "method": {"name": "r²SCAN+rVV10, with HSE06 for the gap that is marked so", "program": "dft", "known_error": "In our tests its exfoliation energies lay within the wide scatter of measurements for three crystals and 35% under the one measurement for a fourth, the gaps of 11 monolayers were on average a fifth narrower than tunnelling spectra give on a substrate (which itself narrows them), and the ionisation energies of three dichalcogenides were within 0.15 eV of the usual values on a substrate, so that with the narrow gaps their affinities came out 0.4 to 0.6 eV too large, while wide-gap BN's ionisation energy was 1.5 eV too small. Those tests were all without HSE06."}, "notes": ["The layer's values leave out spin–orbit coupling.", "The shortest contact between the crystal's layers is Se–Se.", "The layer was relaxed with about 14 Å of vacuum between its images, keeping its symmetry, and wasn't tested for distortions or unstable vibrations. Its cell is converged to about 0.3% by its stress, with any steps made between relaxations in fixed cells.", "The space group and the ground state are the bulk crystal's, as are the sizes of the errors in the later notes, though their warnings about the method hold for the layer too.", "The remaining notes are on the crystal's structure and ground state.", "The gap in r²SCAN+rVV10 is typically 20 to 30% too narrow, by our tests."], "caution": "Some of these results are doubtful; see the notes after them.", "structure": {"free_layer": {"layer_group_in_its_standard_setting": "p-3m1", "cell": {"a": 3.856, "b": 3.856, "gamma": 120.0}, "columns": ["element", "x", "y", "height_Å"], "atoms": [["Sc", 0.6667, 0.3333, -1.777], ["Sc", 0.3333, 0.6667, 1.777], ["Se", 0.3333, 0.6667, -3.113], ["Se", 0.0, 0.0, 0.0], ["Se", 0.6667, 0.3333, 3.113]], "relaxed_in": "r²SCAN+rVV10"}, "bulk_crystal": {"cell": {"a": 3.856, "c": 28.11}, "sites": [["Sc", "6c", 0, 0, 0.3964], ["Se", "3a", 0, 0, 0], ["Se", "6c", 0, 0, 0.2226]], "relaxed_in": "r²SCAN+rVV10", "starting_structure": "a calculated one from the Alexandria database"}}, "values": {"exfoliation_energy_meV_per_Å2": 17.7, "exfoliation_energy_meV_per_atom": 46, "layer_band_gap_eV": 1.78, "layer_gap_is_direct": false, "layer_least_direct_gap_eV": 2.28, "layer_valence_top_at": "Γ", "layer_conduction_bottom_at": "M", "layer_band_gap_hse06_eV": 2.29, "layer_ionisation_energy_eV": 6.68, "layer_electron_affinity_eV": 4.9, "layer_magnetic_order": "none", "layer_thickness_between_outermost_nuclei_Å": 6.23, "layer_strain_when_freed_percent": 0.0, "layer_spacing_in_the_crystal_Å": 9.37, "shortest_contact_between_layers_Å": 3.85}, "ground_state": {"method": "r²SCAN+rVV10", "program": "dft", "energy_above_hull_meV_per_atom": 68, "magnetic_order": "none"}, "notes_on_the_results": {"notes": ["Where the edges lie is less sure than the gap, since other valleys may come close.", "In HSE06, by the DFT code, at the same positions and without spin–orbit coupling, the layer's gap is 2.29 eV, indirect by 0.68 eV. The crystal's gap in HSE06 is 1.98 eV.", "The remaining notes are on the crystal's structure and ground state.", "The crystal lies 68 meV per atom above another structure of this formula, one from the Materials Project in space group Fddd."]}, "run_times": {"this_property": ["r²SCAN+rVV10 single point, 7 runs (5 atoms): from 3 s (108 k-points) to 5 s (36 k-points, cell with vacuum) on 4 vCPUs (AMD EPYC), summing to 29 s.", "r²SCAN+rVV10 relaxation in a fixed cell, 2 runs (5 atoms, 36 k-points, cell with vacuum, 4 steps): 5 to 6 s each on 4 vCPUs (AMD EPYC).", "r²SCAN+rVV10 single point with band energies, 2 runs (5 atoms, 36 k-points, cell with vacuum): 7 s (bands at 52 k-points) and 8 s (bands at 42 k-points) on 4 vCPUs (AMD EPYC).", "HSE06 single point with band energies, 2 runs (5 atoms, bands at 4 k-points): 9 s (36 k-points, cell with vacuum) and 10 s (121 k-points) on 16 vCPUs (AMD EPYC).", "Together these used 8.7 vCPU-minutes."]}}